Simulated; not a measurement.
{"formula": "Nb2MnNi3", "space_group": "P6_3/mmc", "property": "magnetic moments under pressure", "method": {"name": "r²SCAN, from cells of slightly less and more volume with the shape and atoms relaxed, at 0 K", "program": "dft", "known_error": "In our tests of r²SCAN on three strongly magnetic metals, the net moment's fall with pressure was within 12% of the measured one in two of them, but three times too small in YFe₂, and in 29 crystals whose d ln m/d ln V was 1 or more, another meta-GGA found no magnetic order in half, and typically differed by a factor of two in the rest."}, "notes": ["The remaining notes are on the crystal's structure and ground state.", "r²SCAN can give a metal moments that are too large, or that the real one lacks, and can choose the wrong order."], "structure": {"cell": {"a": 4.855, "c": 7.775}, "sites": [["Nb", "4f", "1/3", "2/3", 0.0639], ["Mn", "2a", 0, 0, 0], ["Ni", "6h", 0.8288, 0.6576, 0.25]], "relaxed_in": "r²SCAN", "starting_structure": "a calculated one from the Alexandria database"}, "values": {"log_moment_slope_with_log_volume": 1.46, "hydrostatic_bulk_modulus_GPa": 196}, "ground_state": {"method": "r²SCAN", "program": "dft", "energy_above_hull_meV_per_atom": 53, "magnetic_order": "ferromagnetic"}, "notes_on_the_results": {"notes": ["With 2% less and more volume (steps of 0.02 in ln V), and the shape and atoms relaxed, in the same magnetic order, the pressure changes by +4.09 and −3.73 GPa, which is a bulk modulus of 196 GPa. Each 1% of volume changes a by 0.34% and c by 0.32%.", "The integral of the spin density's size, which is 0.96 μB per atom, changes by −2.94% when squeezed and by +2.91% when stretched, so d ln m/d ln V is 1.46. The net moment changes by +0.001 and −0.013 μB per formula unit."]}, "run_times": {"this_property": ["r²SCAN relaxation in a fixed cell, 5 runs (12 atoms, 700 k-points, spin-polarised, 3 steps): 33 to 49 s each on 16 vCPUs (Intel Xeon), summing to 3.4 min."]}}